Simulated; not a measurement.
{"material": "Pd2Si", "structure_type": "Fe2P type", "space_group": "P-62m (189)", "method": "Plane-wave PAW DFT, on a perfect, fully ordered crystal. r²SCAN, PBEsol and RPBE each relaxed it at 0 K within its space group, and searched its primitive cell for a lower electronic or magnetic state. Each keeps its own lattice. The main method is r²SCAN, whose lattice and moments any further method takes, with no such search. Spin–orbit coupling is left out unless it's named. Each film or square line is a flawless single crystal at 295 K, with the bulk's bands, and with walls that are assumed to scatter every electron diffusely. Grain boundaries, liners, surface states and confinement are left out, so the narrowest widths only show that model's limit. It's solved in the relaxation-time approximation, in which each state takes the transport time of the nearest patch of the Fermi surface in the bulk's full Boltzmann solution for scattering by phonons. A mean is over 192 evenly spread orientations, as for long grains in series.", "lab_check": "This model passed its lab check on elemental metals' films. With diffuse faces the main method differed from 16 measured rises in resistivity of thin single-crystal films, of 6 elemental metals and nearly all from one laboratory, by 39% on average (12 too low), where our limit for passing is 50%, and gave about half of the one magnet's. It differed from 12 less certain values by a factor of 1.5 on average. An earlier study of this model missed a stricter limit on more films. Lines are unchecked. No compound has a firm check.", "conventional_cell_by_method": {"r²SCAN": {"a_A": 6.4716, "c_A": 3.501}, "PBEsol": {"a_A": 6.4622, "c_A": 3.4525}, "RPBE": {"a_A": 6.5682, "c_A": 3.5479}}, "primitive_cell_in_r²SCAN": {"vectors_A": [[6.4716, 0.0, 0.0], [-3.2358, 5.6046, 0.0], [0.0, 0.0, 3.501]], "fractional_sites": [["Si", 0.3333, 0.6667, 0.0], ["Si", 0.6667, 0.3333, 0.0], ["Si", 0.0, 0.0, 0.5], ["Pd", 0.7353, 0.0, 0.0], ["Pd", 0.0, 0.7353, 0.0], ["Pd", 0.2647, 0.2647, 0.0], ["Pd", 0.3936, 0.0, 0.5], ["Pd", 0.0, 0.3936, 0.5], ["Pd", 0.6064, 0.6064, 0.5]]}, "doubts": ["Some of these results are doubtful; see the notes after them."], "largest_difference_from_a_fuller_solution_on_the_Cartesian_axes_at_5_to_20_nm_percent": {"r²SCAN": 1.3, "PBEsol": 1.4, "RPBE": 1.7, "r²SCAN with spin–orbit coupling": 1.2}, "widths_nm": [2, 3, 4, 5, 7, 10, 15, 20, 30, 50], "mean_resistivity_uohm_cm": {"r²SCAN": {"bulk": 22.5, "film": [65.1, 52.2, 45.4, 41.1, 35.9, 31.9, 28.6, 27.0, 25.4, 24.2], "line": [118.0, 86.4, 70.4, 60.8, 49.7, 41.2, 34.7, 31.4, 28.3, 25.8]}, "PBEsol": {"bulk": 20.6, "film": [63.6, 50.7, 43.8, 39.5, 34.3, 30.2, 26.9, 25.2, 23.6, 22.3], "line": [118.0, 86.1, 69.8, 59.9, 48.5, 39.9, 33.2, 29.8, 26.5, 24.0]}, "RPBE": {"bulk": 24.8, "film": [68.0, 54.9, 47.9, 43.5, 38.2, 34.1, 30.9, 29.3, 27.7, 26.5], "line": [121.0, 88.9, 72.9, 63.1, 51.9, 43.5, 36.9, 33.7, 30.5, 28.1]}, "r²SCAN with spin–orbit coupling": {"bulk": 23.1, "film": [66.3, 53.2, 46.3, 41.9, 36.7, 32.6, 29.3, 27.7, 26.1, 24.8], "line": [119.0, 87.7, 71.6, 61.8, 50.5, 42.0, 35.4, 32.2, 29.0, 26.5]}}, "least_and_most_of_the_orientations_tried_in_r²SCAN_uohm_cm": {"film": {"5 nm": [30.7, 53.4], "10 nm": [24.6, 38.9], "20 nm": [21.3, 31.4]}, "line": {"5 nm": [44.0, 75.0], "10 nm": [31.2, 49.0], "20 nm": [24.5, 36.2]}}, "by_top_face_in_r²SCAN_uohm_cm": {"(0001), with the current along [11-20]": {"film": {"5 nm": 53.4, "10 nm": 38.9, "20 nm": 31.4}, "line": {"5 nm": 71.3, "10 nm": 47.6, "20 nm": 35.6}}, "(0001), with the current at right angles to [11-20]": {"film": {"5 nm": 53.4, "10 nm": 38.9, "20 nm": 31.4}, "line": {"5 nm": 74.9, "10 nm": 49.0, "20 nm": 36.2}}, "(10-10), with the current along [0001]": {"film": {"5 nm": 30.7, "10 nm": 24.6, "20 nm": 21.3}, "line": {"5 nm": 44.0, "10 nm": 31.2, "20 nm": 24.5}}, "(10-10), with the current at right angles to [0001]": {"film": {"5 nm": 42.2, "10 nm": 33.9, "20 nm": 29.3}, "line": {"5 nm": 71.3, "10 nm": 47.6, "20 nm": 35.6}}, "(11-20), with the current along [0001]": {"film": {"5 nm": 31.5, "10 nm": 24.9, "20 nm": 21.4}, "line": {"5 nm": 44.0, "10 nm": 31.2, "20 nm": 24.5}}, "(11-20), with the current at right angles to [0001]": {"film": {"5 nm": 47.0, "10 nm": 35.7, "20 nm": 29.9}, "line": {"5 nm": 75.0, "10 nm": 49.0, "20 nm": 36.2}}, "(10-11), with the current along [-12-10]": {"film": {"5 nm": 49.2, "10 nm": 37.0, "20 nm": 30.6}, "line": {"5 nm": 71.5, "10 nm": 47.7, "20 nm": 35.7}}, "(10-11), with the current at right angles to [-12-10]": {"film": {"5 nm": 40.3, "10 nm": 31.7, "20 nm": 27.1}, "line": {"5 nm": 61.0, "10 nm": 41.4, "20 nm": 31.7}}}, "mean_resistivity_of_a_10_nm_line": {"range_across_methods_as_percent_of_their_mean": 8.5, "over_copper's_in_the_same_functional": {"r²SCAN": 5.08, "PBEsol": 4.97, "RPBE": 5.01, "r²SCAN with spin–orbit coupling": 5.18}}, "mean_resistivity_of_a_5_nm_line": {"range_across_methods_as_percent_of_their_mean": 5.2, "over_copper's_in_the_same_functional": {"r²SCAN": 4.19, "PBEsol": 4.18, "RPBE": 4.09, "r²SCAN with spin–orbit coupling": 4.26}}, "notes_on_the_results": {"doubts": ["In r²SCAN, RPBE and r²SCAN with spin–orbit coupling the program warned that its phonons hadn't converged with their meshes."]}, "run_times": ["r²SCAN relaxation of the crystal, with a search for lower electronic states, in the DFT code (9 atoms): 99 s on 16 vCPUs (AMD EPYC).", "PBEsol relaxation of the crystal, with a search for lower electronic states, in the DFT code (9 atoms): 49 s on 32 vCPUs (AMD EPYC).", "RPBE relaxation of the crystal, with a search for lower electronic states, in the DFT code (9 atoms): 68 s on 32 vCPUs (AMD EPYC).", "r²SCAN phonons and phonon-limited resistivity, in the DFT code (9 atoms): 2,105 s on 32 vCPUs (AMD EPYC).", "PBEsol phonons and phonon-limited resistivity, in the DFT code (9 atoms): 892 s on 32 vCPUs (AMD EPYC).", "RPBE phonons and phonon-limited resistivity, in the DFT code (9 atoms): 858 s on 32 vCPUs (AMD EPYC).", "phonons and phonon-limited resistivity in the DFT code, with no result as it passed its time limit: 18,004 s on 32 vCPUs (AMD EPYC).", "r²SCAN with spin–orbit coupling phonons and phonon-limited resistivity, in the DFT code (9 atoms): 493 s on one H200."]}